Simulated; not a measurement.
{"material": "amorphous SiO₂/largely crystalline HfO₂ with an oxide layer of Bi, at 3.6×10¹⁴ cations/cm²", "family": "thinner and thicker dipole layers between amorphous silica and largely crystalline hafnia", "design": {"dopant": "Bi", "codopant": null, "share": 50, "cations": 4}, "added_cations_1e14_per_cm2": {"Bi": 3.63}, "method": "Learned potentials made this structure. NEP89 quenched the two films, and PET-MAD relaxed them, and then, with every mass set to 25 u, melted the middle of the stack at 5000 K, held it at 3200 K for 4.5 ps, cooled it to 1400 K in 9 ps and then to 100 K, and relaxed it. r²SCAN at 500 eV (PAW, Γ point, dipole correction) then relaxed it for up to 12 steps, towards 0.12 eV/Å. Atoms tagged 0 stayed where the potentials put them, and those tagged 2 moved as one body. The undoped stacks' and crystalline oxides' values were calculated beforehand in the DFT code, with the same PAW files. A threshold shift is the vacuum step of a blank, which is the same stack with a layer of HfO₂, less this stack's. The blank's layer has as many cations as this one. What HSE06 adds to the blank is taken from a blank with eight. No cell was tested for whether bonds still join the silica to the hafnia.", "check_against_measurements": "At this dose the method failed its check. With La, Al and Y, mean shifts from the blank were 0.165 V off, where predicting no shift gives 0.166, though the three came out in the measured order. From the stack with no layer, which wasn't the check's zero, they were 0.05 V off. The measured values were interpolated or scaled from other doses, and the other elements and quantities are unchecked at this one. No measured shift was compared for Bi.", "limits": "There is no silicon channel, gate metal or fixed charge, and the layer was put at the interface by hand. The potentials have no explicit long-range electrostatics. PET-MAD's energies favour large dipoles more than r²SCAN's do, so it probably exaggerates differences between layers. The slab's free faces can set its gap. The melt's height is fixed by an assumed volume for each oxide, which the added thickness mostly repeats.", "note": "This is one small glass. Its step scatters from glass to glass by 0.6 to 1.2 V, depending on the layer, so only the mean of many is a prediction. A state's shares are as the DFT code divides it among the atoms, and another division would give other shares.", "zero_of_the_shifts": "The blank only adds HfO₂ to HfO₂, which should shift nothing, yet its vacuum step lies 0.21 ± 0.05 V from that of the stack with no layer, for an unknown cause. So the zero of these shifts is unsure by about that much, and those from the blank were mostly more negative than the measured ones.", "threshold_shift_of_all_cells_V": {"mean": -0.483, "standard_error": 0.069, "cells": 128, "mean_from_the_stack_with_no_layer": -0.269}, "r2SCAN": {"vacuum_step_hafnia_less_silica_eV": -0.768, "slab_gap_eV": 3.814, "highest_filled_state_shares": {"Si": 0.02, "O": 0.81, "Hf": 0.02, "Bi": 0.16}, "lowest_empty_state_shares": {"Si": 0.02, "O": 0.47, "Hf": 0.06, "Bi": 0.45}, "threshold_shift_V": -0.818, "largest_force_left_eV_per_angstrom": 0.142, "dopants": {"Bi": {"effective_coordination_number": 3.76, "oxygen_bond_angstrom": 2.199, "share_of_its_oxygens_on_Si": 0.46, "share_of_its_oxygens_on_Hf": 0.62}}, "Si_O_Si_bridges": 44, "oxygens_on_one_Si": 8, "O_O_bonds": 0}, "structure_from_the_learned_potentials": {"cell_angstrom": [10.5, 10.5, 28.0], "elements": "Si Si Si Si O Si O O O O O O O O Si O Si O O O O Si Si O Si O Si Si O Si O Si O O Si O O Si Si O Si O O O Si O Si O O O O O O O O Si O O O Si O O O O O O Si O O O Si O O O O Hf Hf Hf O O Hf O Hf O Hf O O Hf O O Hf Hf O O Hf Hf O O Hf Hf O O O O Hf O O Hf O Hf O O Hf O O O O O O O Hf O O O O Hf Hf O O O O O Hf Hf O O O O O O O O Hf Hf O O O O Bi O O Bi Bi Bi", "tags": "1011010101001010100110011001000000101001000111001101111100101101010111101222222221111221111221211111112211122121212122121112112122111222121222221111111111", "positions_angstrom": [[8.49, 10.342, 11.708], [0.029, 0.477, 6.329], [4.269, 1.09, 11.09], [1.416, 1.028, 9.99], [0.359, 4.674, 5.69], [10.08, 3.439, 10.851], [9.82, 3.483, 7.712], [7.702, 9.637, 15.089], [0.684, 6.24, 7.899], [7.903, 1.339, 11.935], [0.181, 1.954, 5.677], [3.672, 9.9, 7.981], [9.91, 10.26, 12.557], [10.15, 7.222, 5.701], [4.512, 3.88, 9.598], [7.643, 7.976, 5.778], [10.414, 5.957, 9.288], [6.54, 6.491, 7.577], [8.519, 3.264, 5.409], [4.764, 10.276, 10.306], [2.387, 3.194, 17.01], [5.299, 6.483, 8.588], [2.772, 0.63, 7.38], [4.62, 4.598, 12.464], [7.77, 8.56, 13.883], [7.267, 3.893, 7.631], [9.726, 9.904, 8.85], [3.134, 4.768, 11.882], [4.418, 3.445, 8.08], [9.18, 8.419, 6.205], [9.658, 9.838, 5.529], [4.358, 3.107, 6.51], [4.987, 6.878, 5.498], [2.139, 1.494, 8.608], [0.693, 3.79, 13.61], [1.559, 10.446, 6.537], [7.495, 9.274, 12.412], [0.732, 6.16, 6.269], [6.57, 6.749, 5.988], [5.131, 7.947, 9.248], [3.713, 6.039, 6.161], [9.44, 8.628, 7.824], [3.912, 6.239, 7.765], [5.072, 2.479, 10.362], [4.027, 9.124, 9.416], [2.071, 3.896, 12.75], [8.556, 4.02, 8.586], [9.779, 0.637, 7.773], [4.923, 1.289, 12.549], [0.783, 4.928, 14.79], [2.232, 6.563, 5.768], [0.322, 2.037, 10.586], [5.461, 5.221, 9.637], [9.324, 7.995, 13.723], [8.599, 3.332, 10.075], [0.06, 9.039, 13.478], [7.074, 5.351, 5.338], [8.817, 5.601, 8.909], [9.99, 3.845, 12.424], [9.993, 3.36, 6.1], [0.404, 7.158, 10.288], [2.654, 1.039, 11.064], [3.708, 4.437, 5.813], [0.681, 10.102, 9.634], [3.584, 1.677, 6.421], [0.388, 4.613, 10.076], [7.146, 3.866, 6.006], [3.125, 4.194, 10.334], [2.769, 8.464, 10.233], [8.671, 10.006, 10.088], [1.73, 7.594, 11.168], [5.812, 2.971, 5.776], [7.721, 3.79, 15.138], [0.672, 6.629, 22.609], [7.676, 6.629, 22.602], [4.175, 0.01, 21.132], [5.924, 2.675, 22.232], [7.675, 0.012, 21.133], [5.924, 4.145, 20.839], [9.427, 6.674, 20.646], [9.424, 2.674, 22.239], [4.037, 5.229, 15.368], [4.192, 9.56, 17.425], [5.828, 3.21, 17.047], [0.692, 9.525, 17.01], [5.926, 6.673, 20.646], [9.425, 4.145, 20.848], [4.118, 4.229, 17.277], [9.513, 2.985, 16.854], [4.188, 5.532, 18.83], [7.614, 9.502, 17.151], [7.675, 5.26, 21.129], [7.671, 3.822, 22.659], [0.705, 5.529, 19.013], [0.675, 5.262, 21.135], [7.722, 4.251, 17.232], [4.12, 2.76, 18.791], [6.701, 7.384, 14.093], [0.618, 4.292, 17.343], [2.377, 1.683, 18.516], [0.678, 9.442, 14.911], [7.72, 2.78, 18.664], [2.421, 1.426, 20.649], [2.424, 9.398, 20.848], [9.446, 1.599, 18.537], [0.624, 0.264, 18.902], [4.165, 0.27, 19.037], [0.673, 0.012, 21.135], [5.926, 1.422, 20.649], [5.971, 6.934, 18.465], [2.421, 6.676, 20.651], [5.848, 0.37, 17.052], [4.175, 5.261, 21.13], [6.254, 5.712, 16.791], [4.176, 6.627, 22.605], [4.163, 8.077, 18.834], [9.424, 9.397, 20.843], [4.175, 3.82, 22.657], [5.841, 8.374, 16.972], [5.925, 9.394, 20.842], [5.909, 1.722, 18.524], [7.735, 0.253, 18.913], [7.61, 5.521, 18.981], [0.674, 1.38, 22.61], [2.568, 8.281, 16.791], [9.417, 6.991, 18.503], [2.424, 2.674, 22.235], [9.465, 0.435, 16.835], [7.673, 9.071, 22.66], [0.671, 9.072, 22.66], [0.73, 8.1, 18.615], [2.12, 5.746, 16.981], [2.407, 7.021, 18.56], [2.423, 7.924, 22.236], [4.175, 9.069, 22.659], [0.675, 3.822, 22.662], [2.471, 0.296, 17.05], [7.675, 1.379, 22.608], [7.647, 8.052, 18.71], [4.174, 1.378, 22.604], [2.425, 4.147, 20.846], [9.424, 1.425, 20.652], [5.925, 7.923, 22.232], [9.424, 7.923, 22.232], [9.41, 8.401, 16.996], [0.412, 2.403, 14.379], [2.555, 6.31, 11.783], [0.624, 2.83, 18.785], [8.995, 1.856, 15.032], [1.224, 8.375, 12.501], [9.423, 5.527, 17.114], [6.384, 2.768, 12.281], [6.114, 5.427, 14.531], [2.35, 6.484, 15.022]]}, "structure_after_r2SCAN": {"cell_angstrom": [10.5, 10.5, 28.0], "elements": "Si Si Si Si O Si O O O O O O O O Si O Si O O O O Si Si O Si O Si Si O Si O Si O O Si O O Si Si O Si O O O Si O Si O O O O O O O O Si O O O Si O O O O O O Si O O O Si O O O O Hf Hf Hf O O Hf O Hf O Hf O O Hf O O Hf Hf O O Hf Hf O O Hf Hf O O O O Hf O O Hf O Hf O O Hf O O O O O O O Hf O O O O Hf Hf O O O O O Hf Hf O O O O O O O O Hf Hf O O O O Bi O O Bi Bi Bi", "tags": "1011010101001010100110011001000000101001000111001101111100101101010111101222222221111221111221211111112211122121212122121112112122111222121222221111111111", "positions_angstrom": [[8.327, 10.343, 11.528], [0.029, 0.477, 6.329], [4.289, 1.126, 11.118], [1.436, 1.02, 10.001], [0.359, 4.674, 5.69], [10.038, 3.407, 10.787], [9.82, 3.483, 7.712], [7.44, 9.438, 14.748], [0.684, 6.24, 7.899], [7.955, 1.353, 11.938], [0.181, 1.954, 5.677], [3.672, 9.9, 7.981], [9.722, 10.115, 12.364], [10.15, 7.222, 5.701], [4.493, 3.858, 9.603], [7.643, 7.976, 5.778], [10.391, 5.954, 9.265], [6.54, 6.491, 7.577], [8.519, 3.264, 5.409], [4.746, 10.279, 10.334], [2.095, 2.851, 16.552], [5.299, 6.483, 8.588], [2.772, 0.63, 7.38], [4.458, 4.744, 12.391], [7.429, 8.458, 13.469], [7.267, 3.893, 7.631], [9.726, 9.904, 8.85], [2.988, 4.79, 11.764], [4.418, 3.445, 8.08], [9.18, 8.419, 6.205], [9.658, 9.838, 5.529], [4.358, 3.107, 6.51], [4.987, 6.878, 5.498], [2.139, 1.494, 8.608], [0.572, 3.569, 13.469], [1.559, 10.446, 6.537], [7.229, 9.303, 12.076], [0.732, 6.16, 6.269], [6.57, 6.749, 5.988], [5.127, 7.952, 9.245], [3.713, 6.039, 6.161], [9.44, 8.628, 7.824], [3.912, 6.239, 7.765], [4.961, 2.463, 10.339], [4.036, 9.141, 9.422], [1.945, 3.922, 12.66], [8.556, 4.02, 8.586], [9.779, 0.637, 7.773], [4.956, 1.299, 12.575], [0.492, 4.628, 14.7], [2.232, 6.563, 5.768], [0.326, 2.036, 10.55], [5.436, 5.218, 9.636], [8.97, 7.813, 13.294], [8.573, 3.29, 10.032], [-0.235, 8.828, 13.222], [7.074, 5.351, 5.338], [8.817, 5.601, 8.909], [9.851, 3.756, 12.354], [9.993, 3.36, 6.1], [0.315, 7.215, 10.194], [2.652, 1.024, 11.086], [3.708, 4.437, 5.813], [0.649, 10.102, 9.669], [3.584, 1.677, 6.421], [0.351, 4.628, 10.089], [7.146, 3.866, 6.006], [3.056, 4.2, 10.246], [2.736, 8.485, 10.185], [8.551, 10.078, 9.935], [1.656, 7.616, 11.047], [5.812, 2.971, 5.776], [7.343, 2.99, 14.525], [0.354, 6.31, 22.173], [7.358, 6.31, 22.166], [3.857, -0.309, 20.696], [5.606, 2.355, 21.796], [7.357, -0.307, 20.697], [5.607, 3.826, 20.403], [9.109, 6.354, 20.21], [9.106, 2.355, 21.803], [3.855, 5.312, 15.074], [3.898, 9.266, 16.997], [5.496, 2.962, 16.604], [0.338, 9.224, 16.733], [5.608, 6.354, 20.21], [9.107, 3.826, 20.412], [3.758, 3.933, 16.87], [9.188, 2.669, 16.384], [3.908, 5.227, 18.418], [7.309, 9.193, 16.799], [7.357, 4.941, 20.693], [7.353, 3.503, 22.223], [0.356, 5.216, 18.562], [0.357, 4.943, 20.699], [7.41, 3.889, 16.758], [3.797, 2.487, 18.366], [6.203, 7.419, 13.529], [0.309, 3.992, 16.867], [2.066, 1.375, 18.087], [0.284, 9.214, 14.678], [7.396, 2.485, 18.221], [2.103, 1.106, 20.214], [2.106, 9.079, 20.412], [9.128, 1.333, 18.135], [0.315, -0.038, 18.515], [3.859, -0.013, 18.597], [0.355, -0.307, 20.699], [5.608, 1.103, 20.213], [5.682, 6.619, 18.047], [2.103, 6.357, 20.215], [5.52, 0.076, 16.637], [3.857, 4.942, 20.694], [6.115, 5.477, 16.365], [3.858, 6.308, 22.169], [3.849, 7.788, 18.398], [9.106, 9.077, 20.407], [3.858, 3.5, 22.222], [5.548, 8.066, 16.549], [5.608, 9.075, 20.406], [5.578, 1.434, 18.092], [7.395, -0.035, 18.498], [7.32, 5.172, 18.542], [0.356, 1.06, 22.174], [2.261, 7.927, 16.342], [9.085, 6.619, 18.081], [2.106, 2.355, 21.799], [9.168, 0.09, 16.527], [7.355, 8.752, 22.224], [0.354, 8.753, 22.224], [0.43, 7.768, 18.22], [1.92, 5.387, 16.638], [2.118, 6.703, 18.174], [2.105, 7.605, 21.8], [3.857, 8.75, 22.223], [0.357, 3.503, 22.226], [2.145, -0.055, 16.664], [7.357, 1.06, 22.173], [7.331, 7.737, 18.334], [3.856, 1.058, 22.168], [2.107, 3.828, 20.41], [9.106, 1.106, 20.216], [5.607, 7.604, 21.796], [9.106, 7.604, 21.796], [9.076, 8.052, 16.616], [0.413, 2.099, 14.068], [2.423, 6.317, 11.652], [0.319, 2.515, 18.32], [8.969, 1.342, 14.578], [1.072, 8.304, 12.39], [9.084, 5.191, 16.651], [6.504, 2.768, 12.487], [5.778, 5.483, 14.139], [2.033, 6.359, 14.736]]}, "run_times": ["melt and quench of 2 cells with the learned potential PET-MAD, 64 runs (154 atoms): 1,754 to 5,091 s each on 4 vCPUs (AMD EPYC, Intel Xeon).", "r²SCAN relaxation, 128 runs (154 atoms): 95 to 1,143 s each on 16 vCPUs (AMD EPYC, Intel Xeon).", "HSE06 single point, 4 runs (154 atoms): 344 to 1,081 s each on 16 vCPUs (AMD EPYC, Intel Xeon)."]}